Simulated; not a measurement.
{"formula": "BiCuO2", "space_group": "C2/m", "property": "Seebeck coefficient against doping and temperature", "of": {"carriers": "electrons"}, "method": {"name": "Boltzmann equation at a constant relaxation time, on HSE06's bands with spin–orbit coupling, as our own script fitted them to its levels and r²SCAN's", "program": "The DFT code and BoltzTraP2 26.3.1", "known_error": "In our tests on 16 doped crystals with gaps under 1 eV in r²SCAN, it missed 66 measured coefficients by 20 μV/K in the median, and nine in ten by under 70."}, "notes": ["BoltzTraP2 interpolated the bands from 382 k-points that symmetry leaves distinct, and misses further points near the edges by about 1 meV.", "Each mass is that of one parabolic band with as many electrons and the same conductivity or Seebeck coefficient.", "The values without an axis are for grains of all orientations side by side. In so low a symmetry the axes are the conductivity's principal ones, which are found anew at each doping and temperature.", "While one sign of carrier conducts, the coefficient depends on how the relaxation time changes with energy, and not on its length. The second set of values has scattering in proportion to the density of states, which in doped crystals missed measurements by more, nearly always falling short, and sometimes had the wrong sign.", "The highest power factor is sought among the dopings of 10¹⁷ to 10²¹ per cm³ that give the coefficient the carriers' own sign, and leave the Fermi level within 0.5 eV of the gap.", "Doping only moves the Fermi level in the static crystal's bands, which is crude at 10²¹ per cm³. Phonon drag and polarons are left out, and whether the crystal can be so doped or so heated isn't calculated.", "The remaining notes are on the crystal's structure and ground state.", "r²SCAN binds monovalent Cu in oxides too weakly against divalent Cu and the metal, by about 0.1 eV for each Cu atom in our test against measurement. So it makes Cu₂O unstable against CuO and Cu, though the real one is stable.", "r²SCAN puts Cu's and Ag's filled d levels too high, so such a compound's gap is typically 0.8 to 1.5 eV too narrow, and can close.", "With spin–orbit coupling a gap in r²SCAN is usually too narrow, so it needn't be nearer the real one than the gap without."], "caution": "Some of these results are doubtful; see the notes after them.", "values": {"net_doping_per_cm3": [1e+18, 1e+19, 1e+20, 1e+21], "seebeck_coefficient_microvolt_per_K": {"300 K": [-391, -202, -63, null], "600 K": [-482, -286, -116, null], "900 K": [-536, -339, -158, null]}, "seebeck_coefficient_with_scattering_by_density_of_states_microvolt_per_K": {"300 K": [-341, -158, -37, null], "600 K": [-430, -237, -75, null], "900 K": [-481, -286, -108, null]}, "seebeck_coefficient_by_axis_microvolt_per_K": {"best conducting": {"300 K": [-391, -202, -63, null], "600 K": [-482, -287, -117, null], "900 K": [-537, -340, -159, null]}, "second": {"300 K": [-391, -201, -62, null], "600 K": [-480, -285, -115, null], "900 K": [-534, -337, -156, null]}, "third": {"300 K": [-392, -202, -63, null], "600 K": [-482, -287, -116, null], "900 K": [-536, -340, -158, null]}}, "conductivity_over_relaxation_time_1e18_per_ohm_m_s": {"300 K": [0.063, 0.62, 5.8, null], "600 K": [0.06, 0.6, 5.6, null], "900 K": [0.057, 0.57, 5.4, null]}, "conductivity_over_relaxation_time_by_axis_1e18_per_ohm_m_s": {"best conducting": {"300 K": [0.076, 0.76, 7.1, null], "600 K": [0.073, 0.73, 6.9, null], "900 K": [0.07, 0.69, 6.6, null]}, "second": {"300 K": [0.072, 0.71, 6.5, null], "600 K": [0.068, 0.67, 6.3, null], "900 K": [0.064, 0.64, 6.0, null]}, "third": {"300 K": [0.041, 0.41, 3.8, null], "600 K": [0.04, 0.39, 3.7, null], "900 K": [0.038, 0.38, 3.6, null]}}, "fermi_level_above_the_conduction_band_bottom_eV": {"300 K": [-0.05, 0.02, 0.16, null], "600 K": [-0.16, -0.03, 0.15, null], "900 K": [-0.29, -0.11, 0.12, null]}, "conductivity_mass_in_electron_masses": {"300 K": [0.45, 0.45, 0.49, null], "600 K": [0.47, 0.47, 0.5, null], "900 K": [0.49, 0.5, 0.52, null]}, "seebeck_mass_in_electron_masses": {"300 K": [0.45, 0.45, 0.46, null], "600 K": [0.46, 0.46, 0.46, null], "900 K": [0.46, 0.46, 0.47, null]}, "highest_power_factor_over_relaxation_time_1e10_W_per_m_K2_s": {"300 K": 2.8, "600 K": 7.7, "900 K": 14}, "doping_at_that_power_factor_per_cm3": {"300 K": 3e+19, "600 K": 7e+19, "900 K": 1e+20}, "seebeck_coefficient_at_that_power_factor_microvolt_per_K": {"300 K": -133, "600 K": -138, "900 K": -140}, "gap_of_these_bands_eV": 1.86}, "structure": {"cell": {"a": 11.408, "b": 3.594, "c": 6.799, "beta": 99.35}, "sites": [["Bi", "4i", 0.2442, 0, 0.7363], ["Cu", "2a", 0, 0, 0], ["Cu", "2d", 0, 0.5, 0.5], ["O", "4i", 0.1515, 0, 0.1294], ["O", "4i", 0.3415, 0, 0.4897]], "relaxed_in": "r²SCAN", "starting_structure": "a calculated one from the Alexandria database"}, "ground_state": {"method": "r²SCAN", "program": "dft", "energy_above_hull_meV_per_atom": 100, "magnetic_order": "none"}, "notes_on_the_results": {"notes": ["The bands are r²SCAN's, corrected by a fit to HSE06's own levels at 70 k-points. Near the edges the fit misses a point that is left out of it by about 18 meV, on average.", "The bands have a gap of 1.86 eV, against a gap of 0.97 eV in r²SCAN with spin–orbit coupling.", "Within 0.3 eV of their bottom, the conduction bands have minima at Γ (one valley). Near the valence band's top the fit misses one of HSE06's own levels by 37 meV.", "A null Seebeck coefficient at one doping is where the Fermi level would lie over 0.5 eV beyond the gap, which wasn't calculated.", "The remaining notes are on the crystal's structure and ground state.", "Another structure of this formula, one from the Materials Project in space group P2_1/m, lies 51 meV per atom below the crystal."]}, "run_times": {"this_property": ["r²SCAN+SOC single point with band energies, 6 runs (8 atoms, 80 k-points): from 7 s (bands at 12 k-points) to 21 s (bands at 120 k-points) on 16 vCPUs (AMD EPYC), summing to 91 s.", "Gaussian-process model of a hybrid's correction to the bands, 4 runs: 2 to 3 s each on 4 vCPUs (AMD EPYC), summing to 9 s.", "HSE06+SOC single point with band energies, 3 runs (8 atoms, 30 k-points, light settings): from 50 s (bands at 18 k-points) to 58 s (bands at 22 k-points) on 16 vCPUs (AMD EPYC), summing to 2.7 min.", "BoltzTraP2, band interpolation and Boltzmann transport (8 atoms, 6 bands, 382 irreducible k-points): 7 s on 4 vCPUs (AMD EPYC).", "BoltzTraP2, band interpolation and search for valleys (8 atoms, 6 bands, 382 irreducible k-points): 5 s on 4 vCPUs (AMD EPYC).", "Together these used 69 vCPU-minutes."]}}